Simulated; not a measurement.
{"formula": "KNO2", "space_group": "Cm", "property": "spin–orbit splittings at the band edges", "method": {"name": "r²SCAN with spin–orbit coupling", "program": "dft", "known_error": "In our tests on 11 semiconductors with no atom heavier than tellurium, r²SCAN's split-off energies were typically 5% under the measured ones (in Carrier and Wei, arXiv:cond-mat/0403409), while its gaps are usually too narrow, and its spin splittings have had only one test against measurement (Sakano et al., arXiv:1205.3005)."}, "notes": ["The bands, and so the gap, were made self-consistent with spin–orbit coupling, with no atom moved.", "Coordinates of k are in the reciprocal axes of the conventional cell.", "The remaining notes are on the crystal's structure and ground state.", "The gap in r²SCAN is typically 20 to 30% too narrow, by our tests."], "structure": {"cell": {"a": 6.912, "b": 5.713, "c": 4.098, "beta": 116.6}, "sites": [["K", "2a", 0, 0, 0], ["N", "2a", 0.479, 0, 0.4173], ["O", "4b", 0.0757, 0.3143, 0.566]], "relaxed_in": "r²SCAN", "starting_structure": "a calculated one from the Materials Project"}, "values": {"r²SCAN_gap_without_the_coupling_eV": 2.99, "r²SCAN_gap_with_the_coupling_eV": 2.99, "valence_top_at": "zone-boundary point k = (0, 0, 0.5)", "conduction_bottom_at": "near k = (0.15, 0.01, −0.29)", "valence_spin_splitting_meV": 0, "valence_spin_splitting_coefficient_α_eV_Å": "under 0.05", "conduction_spin_splitting_meV": 0}, "ground_state": {"method": "r²SCAN", "program": "dft", "energy_above_hull_meV_per_atom": 16, "magnetic_order": "none"}, "notes_on_the_results": {"notes": ["Without the coupling, neither edge is a threefold level that lies clear of the other bands, so no split-off energy is given.", "Spins at the valence edge: the band's two branches lie within 1 meV of each other. Near the zone-boundary point k = (0, 0, 0.5) they have no splitting that is linear in k, or one with a coefficient under 0.05 eV Å.", "Spins at the conduction edge: the band's two branches lie within 1 meV of each other. The edge is a valley away from the k-points at which time reversal makes them meet, so it has no linear coefficient."]}, "run_times": {"this_property": ["r²SCAN+SOC single point with band energies (4 atoms, 120 k-points, with a search for the band edges over many further k-points): 8 s on 16 vCPUs (AMD EPYC)."]}}